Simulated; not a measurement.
{"formula": "GaCl3", "space_group": "C2/m", "property": "relaxed structure and ground state", "method": {"name": "revPBE", "program": "dft", "in_general": "The crystal is relaxed with density functional theory in a plane-wave PAW code, using revPBE, a GGA functional, with spin. DFT starts from a learned potential's guess (PET-MAD or PET-OMat) where that lies near the starting structure, and from the starting structure too where the guess goes far. A few collinear magnetic orders are tried wherever a moment survives, and the relaxation keeps the starting symmetry unless such an order lowers it. All this is at 0 K, for perfectly ordered crystals, without zero-point energy, spin–orbit coupling, a Hubbard U or long-range dispersion forces."}, "caution": "Some of these results are doubtful; see the notes after them.", "structure": {"cell": {"a": 13.394, "b": 9.926, "c": 8.3, "beta": 127.42}, "sites": [["Ga", "4i", 0.1509, 0, 0.1997], ["Cl", "4g", 0, 0.1686, 0], ["Cl", "4i", 0.1985, 0, 0.4972], ["Cl", "4i", 0.2906, 0, 0.1513]], "relaxed_in": "revPBE", "starting_structure": "a measured one from the Crystallography Open Database", "before_relaxation": {"space_group": "C2/m", "cell": {"a": 11.948, "b": 6.855, "c": 7.05, "beta": 125.69}, "sites": [["Ga", "4i", 0.1587, 0, 0.23], ["Cl", "4g", 0, 0.2369, 0], ["Cl", "4i", 0.1924, 0, 0.5591], ["Cl", "4i", 0.3213, 0, 0.1953]]}}, "values": {"volume_Å3_per_atom": 54.77, "density_g_per_cm3": 1.33, "formation_energy_eV_per_atom": -1.135, "band_gap_eV": 4.39, "least_direct_gap_eV": 4.39, "magnetic_order": "none"}, "measured": ["Measured at an unlisted temperature: a = 11.948 Å, b = 6.855 Å, c = 7.050 Å and β = 125.69° (Zeitschrift für Kristallographie 219, 88, 2004; COD 8103997). The relaxed volume is 86.9% larger. In the measured cell, the relaxed fractional coordinates put every atom within 0.49 Å of its measured place."], "notes_on_the_results": {"notes": ["Relaxed GaCl₃: space group C2/m, 8 atoms in the primitive cell, 54.77 Å³ per atom, 1.33 g/cm³", "Neighbours: Ga has 4 Cl (2 at 2.14 and 2 at 2.36 Å) [GaCl₄, with angles of 90, 110 and 122°]. Cl1 has 2 Ga at 2.36 Å (90° apart). Cl2 has 1 Ga at 2.14 Å. Cl3 has 1 Ga at 2.14 Å. The shortest Ga–Ga distance is 3.32 Å.", "The strongest bonds, judged by their lengths, form separate Ga₂Cl₆ groups, and the shortest contact between those is Cl–Cl at 4.78 Å.", "DFT ends in this structure from a learned potential's guess, which lay near the starting structure.", "Formation energy: −1.135 eV per atom, from α-Ga (space group Cmce) and Cl₂ molecules.", "Magnetism: no moments survive from a start with parallel spins.", "Band gap (revPBE): 4.39 eV, direct, at Γ."], "on_the_method": {"caveats": ["Its layers, chains or molecules are all but unbound in this functional, so its volume probably depends on where the relaxation stopped."]}}, "run_times": {"this_calculation": ["revPBE single point (8 atoms, 48 k-points, spin-polarised): 5 s on 4 vCPUs (AMD EPYC).", "revPBE relaxation, 2 runs (8 atoms): 5 s (24 k-points, 2 steps) and 26 s (48 k-points, 19 steps) on 4 vCPUs (AMD EPYC).", "revPBE relaxation (8 atoms, 105 k-points, 2 steps): 8 s on 16 vCPUs (Intel Xeon).", "revPBE single point with band energies, 2 runs (8 atoms, 24 k-points): 4 s (bands at 5 k-points) and 9 s (bands at 65 k-points) on 4 vCPUs (AMD EPYC).", "Together these used 5.4 vCPU-minutes."]}}